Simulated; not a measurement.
{"formula": "CuFe2(P2O7)2", "space_group": "P2_1/c", "property": "orbital make-up of the electronic states", "method": {"name": "r²SCAN+U (U = 2.5 eV on Fe), with Löwdin's projections of the states", "program": "our DFT code", "known_error": "In our tests on eleven compounds of Cr to Ni, VASP's U, which acts on other orbitals than our DFT code's, gave the d states 1 to 9 points more of the valence edge, in one made the lowest empty state another band's, and moved the d states' centre up by up to 0.4 eV and the anion's p down by up to 0.6 in the five where those were compared, while another choice of orbitals often changes a share by 10 to 60% of itself."}, "notes": ["Our DFT code projects the states on free atoms' orbitals, made orthogonal by Löwdin's method, and our own script averages over energy, so counts and shares are approximate.", "A shell's centre is the mean energy of the middle 80% of its filled states, over all its element's atoms, and its marks are the means around their 10% and 90% points. Its count includes its share of the bonds, so a formally empty shell has one too.", "What a shell has below the lowest energy that is counted, as in the 2s bands of N, O and F, is left out, so its count can be short.", "Energies are from the valence-band top, and states are counted down to −12 eV. A shell may have gaps between its marks, so its centre is a mean and needn't be a level. Weight in a distant band can pull a mark far out, and the centre too.", "The U lowers the filled states of the shell that it acts on and raises the empty ones, so these figures depend on its size.", "The shares of the highest filled and the lowest empty state are means over any states that are degenerate with them. Those within 0.3 eV can differ, since a flatter band nearby can outweigh that state.", "The rest of the states lies in shells that aren't named, such as most elements' outer s, or in no orbital, as between the atoms. Most metals' empty p shells aren't projected on, so their neighbours' counts and shares take in part of that weight.", "The remaining notes are on the crystal's structure and ground state.", "r²SCAN+U can choose the wrong magnetic order, or give one to a crystal that really has none."], "caution": "The crystal's structure or ground state is in some doubt; see the notes after the results.", "structure": {"cell": {"a": 6.61, "b": 5.182, "c": 16.807, "beta": 111.15}, "sites": [["Cu", "2a", 0, 0, 0], ["Fe", "4e", 0.2168, 0.2455, 0.8801], ["P", "4e", 0.1143, 0.2485, 0.6678], ["P", "4e", 0.4507, 0.2237, 0.5949], ["O", "4e", 0.018, 0.5274, 0.8827], ["O", "4e", 0.0382, 0.5061, 0.6185], ["O", "4e", 0.1267, 0.223, 0.2579], ["O", "4e", 0.2588, 0.1989, 0.013], ["O", "4e", 0.3576, 0.2183, 0.6707], ["O", "4e", 0.3698, 0.5815, 0.3808], ["O", "4e", 0.4787, 0.0495, 0.4128]], "relaxed_in": "r²SCAN+U (U = 2.5 eV on Fe)", "starting_structure": "a measured one from the Crystallography Open Database"}, "values": {"filled_shells": {"Cu 3d": {"electrons_per_atom": 9.2, "centre_eV": -1.88, "lower_mark_eV": -4.5, "upper_mark_eV": -0.6}, "Fe 3d": {"electrons_per_atom": 5.6, "centre_eV": -6.14, "lower_mark_eV": -8.1, "upper_mark_eV": -2.3}, "P 3p": {"electrons_per_atom": 1.1, "centre_eV": -5.81, "lower_mark_eV": -9.1, "upper_mark_eV": -2.5}, "O 2p": {"electrons_per_atom": 5.1, "centre_eV": -3.45, "lower_mark_eV": -7.5, "upper_mark_eV": -0.9}}, "shares_within_0.3_eV_of_the_valence_band_top_percent": {"O 2p": 62, "Cu 3d": 31, "Fe 3d": 2, "P 3p": 1, "the rest": 4}, "shares_within_0.3_eV_of_the_conduction_band_bottom_percent": {"Cu 3d": 64, "O 2p": 29, "P 3p": 1, "the rest": 5}, "shares_of_the_highest_filled_state_percent": {"O 2p": 68, "Cu 3d": 27, "Fe 3d": 1, "the rest": 4}, "shares_of_the_lowest_empty_state_percent": {"Cu 3d": 65, "O 2p": 28, "P 3p": 2, "the rest": 6}, "other_spins_edge_below_the_valence_band_top_eV": 0.36, "other_spins_edge_above_the_conduction_band_bottom_eV": 0.49, "top_and_bottom_have_opposite_spins": true}, "ground_state": {"method": "r²SCAN+U", "program": "our DFT code", "energy_above_hull_meV_per_atom": 0, "magnetic_order": "ferrimagnetic", "kind_of_order_is_decided_in_this_method": false}, "notes_on_the_results": {"notes": ["The remaining notes are on the crystal's structure and ground state.", "The magnetic order is undecided, since the lowest states are too close to rank with confidence.", "The crystal has moments on Cu, which has no U, and in our tests on such compounds the gap in r²SCAN+U was typically a third of HSE06's."]}, "run_times": {"this_property": ["Our DFT code, r²SCAN+U single point with density of states (42 atoms, 60 k-points, 396-point k-mesh for the density of states, spin-polarised): 10 min on 16 vCPUs (AMD EPYC)."]}}